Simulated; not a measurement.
{"formula": "CsInP2Se7", "space_group": "C2", "property": "refractive index and optical absorption", "method": {"name": "r²SCAN+rVV10 by independent particles, moved to HSE06's gap, without excitons, local fields, phonons or spin–orbit coupling", "program": "dft", "known_error": "In our tests on 54 crystals with direct gaps over 1.2 eV, it missed the refractive index measured below the gap by 3% on average, while Abbe numbers were about a quarter too high, and absorption near the edge was often only half the measured."}, "notes": ["Local fields, which are strong in a molecule or a molecular ion, would lower the index most along its bonds, and can halve the birefringence.", "The onsets share the error of HSE06's gap. In our tests on 150 semiconductors to which it gave 1 to 4 eV, HSE06 missed the measured gap by 0.3 eV on average, and was up to about 1 eV too narrow in ionic ones.", "Coordinates of k are in the reciprocal axes of the conventional cell.", "The remaining notes are on the crystal's structure and ground state.", "The gap in r²SCAN+rVV10 is typically 20 to 30% too narrow, by our tests."], "values": {"refractive_index_at_long_wavelengths": 2.47, "electronic_permittivity": 6.08, "refractive_index_at_589_nm": 2.72, "refractive_index_at_589_nm_by_polarisation": {"along c": 2.61, "along b": 2.73, "perpendicular to the bc plane": 2.82}, "birefringence_at_long_wavelengths": 0.11, "birefringence_at_589_nm": 0.209, "abbe_number": null, "onset_of_direct_absorption_at_1_per_μm_eV": 2.51, "onset_above_band_gap_eV": 0.26, "onset_of_direct_absorption_at_10_per_μm_eV": 2.84, "direct_absorption_at_589_nm_per_μm": 0, "efficiency_of_an_ideal_solar_cell_0.5_μm_thick_by_direct_absorption_percent": 13.6}, "structure": {"cell": {"a": 9.321, "b": 10.39, "c": 6.832, "beta": 98.56}, "sites": [["Cs", "2a", 0, 0, 0], ["In", "2b", 0, 0.5994, 0.5], ["P", "4c", 0.196, 0.2531, 0.5887], ["Se", "2b", 0, 0.1186, 0.5], ["Se", "4c", 0.1338, 0.4187, 0.7537], ["Se", "4c", 0.1639, 0.6334, 0.199], ["Se", "4c", 0.1991, 0.7835, 0.6723]], "relaxed_in": "r²SCAN+rVV10", "starting_structure": "a calculated one from the Open Quantum Materials Database"}, "ground_state": {"method": "r²SCAN+rVV10", "program": "dft", "energy_above_hull_meV_per_atom": 25, "magnetic_order": "none"}, "notes_on_the_results": {"notes": ["Every transition is moved up by 0.57 eV, which makes the least direct gap 2.24 eV, as in HSE06. That is also its band gap.", "The transition across r²SCAN+rVV10's least direct gap, at a point near k = (0.19, 0, −0.23), is weak: its Kane energy 2|p|²/m is 0.12 eV, as a mean over polarisations. The first transition at that point whose mean Kane energy is 1 eV or more lies 1.22 eV higher.", "Some polarisation reaches 1 per μm at 2.28 eV, and at 2.54 eV all of them do, a spread of 0.26 eV. The first polarisation lies at 35° from a and the last along b, 90° apart. In between, the strongest absorption falls back to 1.2 per μm, at 2.48 eV.", "Up to 9 eV, the mean ε₂, smoothed by 0.1 eV, has peaks of 7.1 at 5.0 eV and 7.9 at 7.0 eV.", "The mean index rises by 0.3994 from 656 to 486 nm, for an Abbe number of 4.3, which doesn't count, since the crystal absorbs at or near those wavelengths.", "Sunlight (AM1.5G) offers 9.9 mA/cm² above the band gap of 2.24 eV, of which a film 500 nm thick on a mirror, with no reflection at its front, absorbs 7.6. With only the radiative loss of a perfect absorber with that gap, a film's efficiency would be 13.6%."]}, "run_times": {"this_property": ["HSE06 single point with band energies (11 atoms, 36 k-points, bands at 6 k-points): 51 s on 16 vCPUs (Intel Xeon).", "r²SCAN+rVV10 single point with independent-particle optics (11 atoms, 48 k-points, 24-point k-mesh for the optics, 130 bands, k·p interpolation between the k-points): 42 s on 4 vCPUs (AMD EPYC).", "r²SCAN+rVV10 single point with independent-particle optics (11 atoms, 48 k-points, 1 k-point for the optics, 22 empty bands): 33 s on 4 vCPUs (AMD EPYC).", "Together these used 19 vCPU-minutes."]}}